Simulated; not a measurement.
{"material": "amorphous In₉₁Zn₉ oxide", "nominal_atomic_percent": {"In": 37.07, "O": 59.27, "Zn": 3.67}, "how_its_cells_were_made": "The learned potential PET-MAD-S 1.6 cooled 6 melts of about 102 atoms (starting temperature 3000 to 3500 K) at 66 to 700 K/ps, with its pressure corrected to DFT's, to 45% of their starting temperature, and then to 300 K in a few ps. VASP, in r²SCAN+rVV10 without spin, then relaxed each glass's atoms and volume at 0 K. Springs kept the hot anions from pairing. So fast a quench leaves more disorder than a real glass has, and the composition may really crystallise or unmix.", "cell": "Number 4 of 6. One cell's values scatter about the glass's.", "atoms_in_the_cell": {"In": 36, "O": 58, "Zn": 4}, "structure": {"method": "A learned potential's quench, last relaxed in r²SCAN+rVV10 by our DFT code.", "cubic_cell_side_angstrom": 10.882, "positions_angstrom": {"In": [[5.87, 5.86, 8.15], [6.81, 3.68, 2.19], [0.08, 2.85, 7.73], [4.59, 8.42, 0.73], [0.77, 1.25, 2.32], [0.68, 10.51, 7.44], [4.12, 3.02, 7.24], [1.95, 2.56, 10.34], [8.84, 9.39, 1.39], [3.03, 9.36, 4.11], [7.21, 6.49, 0.48], [3.59, 4.01, 2.61], [9.0, 6.38, 3.73], [7.99, 3.61, 9.83], [3.96, 0.63, 1.92], [10.2, 0.79, 10.28], [6.96, 0.86, 0.7], [0.72, 4.71, 4.93], [1.6, 6.74, 2.37], [6.67, 4.09, 5.33], [10.7, 9.66, 3.92], [4.32, 0.13, 9.36], [2.96, 8.02, 7.99], [8.97, 5.81, 6.97], [0.22, 6.14, 9.94], [6.27, 9.07, 3.45], [3.76, 5.7, 10.53], [9.47, 2.09, 4.84], [1.54, 9.46, 0.2], [6.39, 8.82, 7.31], [1.97, 1.79, 5.05], [9.83, 4.08, 1.5], [7.47, 1.16, 7.95], [5.59, 0.61, 5.57], [3.96, 6.28, 5.21], [9.13, 8.54, 9.01]], "O": [[5.19, 10.5, 0.31], [6.32, 4.56, 0.09], [4.8, 7.48, 7.21], [8.05, 0.99, 5.91], [2.17, 9.32, 6.59], [0.07, 9.67, 9.29], [0.23, 1.28, 6.26], [4.53, 7.97, 4.26], [1.02, 4.16, 9.16], [0.16, 2.49, 0.71], [7.95, 3.22, 3.94], [5.53, 10.69, 7.7], [5.4, 7.04, 10.12], [10.81, 5.42, 2.78], [1.31, 8.1, 3.94], [3.65, 1.29, 6.11], [4.77, 10.7, 3.77], [3.52, 6.55, 1.5], [0.77, 7.49, 0.61], [7.64, 5.96, 5.3], [2.01, 3.59, 6.48], [6.77, 9.56, 5.39], [7.56, 7.27, 8.03], [3.19, 9.27, 9.69], [9.1, 8.41, 3.26], [9.44, 5.01, 10.53], [3.08, 9.38, 1.86], [9.93, 3.91, 6.27], [6.31, 7.88, 1.79], [8.27, 2.68, 0.97], [1.62, 10.86, 3.93], [2.3, 0.76, 0.58], [9.89, 0.61, 3.41], [5.39, 2.18, 1.44], [10.38, 6.37, 5.36], [8.44, 10.65, 10.57], [4.96, 4.86, 6.29], [3.73, 2.07, 9.17], [6.06, 2.42, 6.59], [5.37, 4.39, 3.53], [7.51, 4.54, 7.99], [2.25, 6.5, 6.49], [8.1, 5.41, 2.11], [8.72, 7.81, 0.01], [4.22, 4.62, 8.76], [9.2, 2.13, 8.83], [2.84, 2.13, 3.03], [0.42, 2.87, 3.93], [7.33, 10.5, 2.34], [2.26, 6.56, 9.31], [0.94, 1.27, 8.94], [10.81, 10.36, 1.2], [2.51, 5.33, 3.88], [6.52, 1.92, 9.67], [10.37, 9.32, 6.01], [8.17, 9.98, 7.87], [3.25, 3.85, 0.54], [10.33, 6.94, 8.18]], "Zn": [[8.63, 10.05, 5.91], [0.75, 7.73, 5.97], [5.01, 3.05, 10.45], [2.25, 5.09, 7.88]]}}, "density": {"method": "The volume that VASP's r²SCAN+rVV10 gave after the learned potential's quench.", "known_error": "It was 4% from the measured density (root mean square) in 45 oxide glasses and dense films.", "g_per_cm3": 6.86}, "thermal_conductivity": {"method": "Calculated by the harmonic theory of Allen and Feldman, in r²SCAN+rVV10 without spin, by our plane-wave PAW DFT code. That relaxed the cell's atoms again at its volume, to 0.003 eV/Å, and found its force constants by perturbation theory, at 500 eV and Γ. They were interpolated to 4×4×4 wavevectors, with the long-ranged forces of the Born charges. A mode's diffusivity sums its couplings to the others by the heat flux, and we gave that sum's delta function a Gaussian's standard deviation of 1 meV, which is four spacings of the lower half of the modes. The modes have Bose–Einstein statistics, and the structure is frozen at every temperature. Anharmonicity, the long free paths of sound waves, any electrons' heat and a film's interfaces are left out.", "known_error": "It usually reads low, and it failed its check on films. For about 55 bulk oxide glasses at room temperature, it gave a median 0.8 of the measured value, and 0.65 to 1.1 for eight in ten. About a quarter of those were measured as diffusivities, which we multiplied by our own heat capacities. For 19 oxide and nitride films the median was 0.8 too, but that range was 0.5 to 1.6, and it predicted the changes between one laboratory's films no better than assuming none. In–Zn and In–Ga–Zn oxides read 0.45 to 0.75, and no oxide of Hf or Zr could be checked. Other temperatures are nearly unchecked, and the cold values can be much lower still, as Si₃N₄'s was at 100 K.", "at_300_k_w_per_m_k": 0.82, "along_x_y_and_z_at_300_k_w_per_m_k": [0.797, 0.839, 0.825], "by_temperature_w_per_m_k": {"100 K": 0.458, "150 K": 0.604, "200 K": 0.705, "250 K": 0.774, "300 K": 0.82, "400 K": 0.876, "500 K": 0.905, "600 K": 0.922}}, "dielectric_response": {"method": "Perturbation theory in r²SCAN+rVV10 by our DFT code, on a shifted 2×2×2 mesh, with the ions' part from the harmonic modes at Γ. One soft mode can dominate that part in a cell.", "known_error": "These weren't themselves checked against measurements. In 356 oxide cells both constants were a median 2% above those of a method in VASP, whose static constant erred by about 25% against measured oxides. That one was 1.6 to 1.8 times too high for five of nine films with much La or Zr, and only 0.4 to 0.6 of the four highest measured constants, those of Nb₂O₅, SrTa₂O₆, LaLuO₃ and a bismuth borate.", "electronic_dielectric_constant": 4.57, "static_dielectric_constant": 16.0, "mean_born_charges_e": {"In": 3.26, "O": -2.17, "Zn": 2.17}}, "notes_on_the_results": {"remarks": ["3 of the 6 melts showed Bragg peaks at first, and ended amorphous only when cooled again, faster."]}, "run_times": ["r²SCAN+rVV10 relaxation, perturbation theory with a field and Allen–Feldman sums in our DFT code (98 atoms): 668 s on 16 vCPUs (AMD EPYC)."]}